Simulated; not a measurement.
{"formula": "V2AuC", "space_group": "R-3m", "property": "plasma frequency and Fermi velocity", "method": {"name": "r²SCAN", "program": "The DFT code and BoltzTraP2 26.3.1", "known_error": "In our tests on 28 metals, its plasma frequencies missed the measured ones by 13% in the median and were mostly too high, most of all in the magnets Fe and FeSn, at 1.7 and 2.6 times the measured."}, "notes": ["BoltzTraP2 interpolated the bands from 512 irreducible k-points. The sums over the Fermi surface are at 300 K, without spin–orbit coupling. The plasma frequency is Drude's, unscreened. All electrons are taken to have one mean free path λ, which isn't calculated. Correlations that make electrons heavier are left out."], "values": {"plasma_frequency_eV": 4.23, "rms_fermi_velocity_1e5_m_per_s": 4.01, "resistivity_times_mean_free_path_1e-16_ohm_m2": 11.7, "lowest_plasma_frequency_eV": 3.47, "highest_plasma_frequency_eV": 4.56, "resistivity_times_mean_free_path_along_best_axis_1e-16_ohm_m2": 9.67, "resistivity_times_mean_free_path_along_worst_axis_1e-16_ohm_m2": 19.7}, "structure": {"cell": {"a": 2.943, "c": 19.858}, "sites": [["V", "6c", 0, 0, 0.2201], ["Au", "3a", 0, 0, 0], ["C", "3b", 0, 0, 0.5]], "relaxed_in": "r²SCAN", "starting_structure": "a calculated one from the Alexandria database"}, "ground_state": {"method": "r²SCAN", "program": "dft", "energy_above_hull_meV_per_atom": 17, "magnetic_order": "none"}, "notes_on_the_results": {"notes": ["The plasma frequency is 4.56 eV in the ab plane and 3.47 along c, with a root mean square of 4.23. On their own k-mesh, these sums have 0.53 states per eV and atom at the Fermi level.", "The resistivity times λ is 9.67 × 10⁻¹⁶ Ω m² in the ab plane and 19.7 along c, with a harmonic mean of 11.7."]}, "run_times": {"this_property": ["r²SCAN single point with band energies, 3 runs (4 atoms, 968 k-points): from 7 s (bands at 169 k-points) to 13 s (bands at 512 k-points) on 4 vCPUs (AMD EPYC), summing to 32 s.", "BoltzTraP2, band interpolation and Boltzmann transport, 2 runs (4 atoms, 4 bands): 4 s (169 irreducible k-points) and 6 s (512 irreducible k-points) on 4 vCPUs (AMD EPYC).", "Together these used 2.8 vCPU-minutes."]}}